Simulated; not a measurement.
{"formula": "CaZnSi2O6", "space_group": "C2/c", "property": "point defect", "of": {"defect": "Al on Zn's site"}, "method": {"name": "r²SCAN supercell at one k-point, searched from several starting structures in PBEsol, corrected for its size, and set against HSE06's band edges", "program": "VASP 6.6.1, with our DFT code for the band edges and the permittivity, and pydefect 0.10.1 for the correction", "known_error": "Twenty donors' levels were 0.15 eV from measured ones on average, but the seven deeper than 0.1 eV were 0.4 off and the worst 1.4; formation energies were 0.5 eV off for Schottky and Frenkel pairs, nearly all in halides, and a like calculation of neutral oxygen vacancies was 0.8 eV off."}, "notes": ["Charges from +1 to −1 were calculated, in a supercell of 80 atoms whose images lie 9.8 Å apart. There, at one mean-value k-point, away from Γ, VASP relaxed eleven defect structures with PBEsol, and then, with r²SCAN, the best at each charge that the defect held. A relaxation stops, often at its first step in the second functional, once it is predicted to gain under 4 meV more in the first or 8 meV in the second, and that gain is counted. One that runs out of steps may have up to 50 meV left. The size correction (after Kumagai and Oba) uses a static permittivity of 8.1 to 10.8 by axis.", "The remaining notes are on the crystal's structure and ground state.", "The gap in r²SCAN is typically 20 to 30% too narrow, by our tests."], "caution": "Some of these results are doubtful; see the notes after them.", "values": {"host_band_gap_eV": 6.17, "stable_charges": [1, -1], "transition_levels": [{"charges": "+1/-1", "above_valence_band_eV": 5.57, "below_conduction_band_eV": 0.61}], "formation_energy_with_fermi_level_at_valence_band_top_eV": {"+1": -3.42, "-1": 7.71}, "formation_energy_with_fermi_level_in_mid_gap_eV": -0.34, "growth_for_these_energies": {"favours_the_defect": "most", "chemical_potentials_from_elements_at_0_K_eV": {"Al": -3.47, "Zn": 0.0}, "in_equilibrium_with": ["the phases into which the crystal would decompose, in its place", "elemental Zn", "solid SiO₂ from the Materials Project", "solid CaSiO₃ from the Materials Project", "solid Zn₂SiO₄ from the Materials Project", "solid Ca₃Al₂Si₃O₁₂ from the Materials Project"]}}, "structure": {"cell": {"a": 9.815, "b": 8.95, "c": 5.256, "beta": 105.93}, "sites": [["Ca", "4e", 0, 0.2009, 0.25], ["Zn", "4e", 0, 0.5943, 0.25], ["Si", "8f", 0.2136, 0.0927, 0.7699], ["O", "8f", 0.1164, 0.4111, 0.1439], ["O", "8f", 0.1396, 0.2492, 0.6775], ["O", "8f", 0.1499, 0.0186, 0.005]], "relaxed_in": "r²SCAN", "starting_structure": "a measured one from the Crystallography Open Database"}, "ground_state": {"method": "r²SCAN", "program": "our DFT code", "energy_above_hull_meV_per_atom": 10, "magnetic_order": "none"}, "notes_on_the_results": {"notes": ["Aligned by the mean electrostatic potential, HSE06's valence-band top lies 0.92 eV below r²SCAN's, and its conduction-band bottom 0.29 eV above r²SCAN's, whose gap is 4.97 eV with the supercell's settings. Unless it is said below, a deep level stays put while those edges move, so its depth changes by that edge's shift.", "The level (+1/−1) takes more than one electron at once (negative U), and there the charge 0 lies 0.53 eV higher with its electron self-trapped (and its self-interaction taken out).", "At a charge of +1, it has 6 O at 1.92 to 1.99 Å, where Zn had 6 O at 2.07 to 2.16 Å. At a charge of −1, it has 6 O at 1.87 to 2.03 Å, where Zn had 6 O at 2.07 to 2.16 Å, and one Si atom has moved 0.9 Å off its site.", "These energies put the crystal 10 meV per atom above its competing phases of other formulas, which is within the functional's error, so it is taken as level with them, which narrows the chemical potentials' range or fixes them.", "At a charge of −1 the extra electrons spread widely from each of the search's usual starting structures that settled in PBEsol, whose conduction band lies too low. So four distorted starting structures were relaxed again at a k-point where that band lies 0.89 eV higher. The lowest structure that kept those electrons localised was relaxed in r²SCAN at the usual k-point, and kept them there too.", "These further numbers aren't settled. The distortion that traps the electron costs 1.41 eV, so that its light would peak at 4.68 eV.", "With the Fermi level at the valence-band top, the formation energy is 2.67 eV at a charge of 0. By these runs that charge is never stable.", "O₂ is taken as no richer than at 1000 K and 1 bar, and all else is at 0 K. With the Fermi level less than 3.42 eV above the valence-band top its energy is below zero, so it would form until it had pushed the Fermi level back.", "Only the nearest neighbours are listed, so longer bonds may be left out. HSE06 often makes so wide a gap too narrow, by a few tenths of an eV or, in the widest, by over 2 eV, so levels may lie further from one edge or both than is given, and one just inside the true gap may be missed. The edges' error also passes into the formation energies of charged states, and of those with a shallow or localised carrier."]}, "run_times": {"this_property": ["Our DFT code, r²SCAN single point (20 atoms, 45 k-points): 12 s on 4 vCPUs (AMD EPYC).", "Our DFT code, HSE06 single point with band energies (20 atoms, 30 k-points, bands at 2 k-points): 49 s on 16 vCPUs (AMD EPYC).", "Our DFT code, r²SCAN single point with band energies (20 atoms, 90 k-points, bands at 4 k-points): 29 s on 4 vCPUs (AMD EPYC).", "Our DFT code, r²SCAN DFPT Γ-point phonons, permittivity and Born charges with their ground state (20 atoms, 45 k-points, further k-points of its own for the field's response): 28 s on 16 vCPUs (AMD EPYC).", "pydefect, finite-size charge corrections, 14 runs: 2 to 3 s each on 4 vCPUs, summing to 38 s.", "Its runs, timed or not, include those on the perfect crystal, and any on an element, but not those behind its hull of competing phases."]}}